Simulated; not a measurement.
{"formula": "Nb5Ge3", "space_group": "I4/mcm", "property": "relaxed structure and ground state", "method": {"name": "B3LYP", "program": "dft", "in_general": "The crystal is relaxed with density functional theory in a plane-wave PAW code, using B3LYP, a hybrid functional that was fitted to molecules, with a fifth of exact exchange, with spin. DFT starts from a learned potential's guess (PET-MAD or PET-OMat) where that lies near the starting structure, and from the starting structure too where the guess goes far. A few collinear magnetic orders are tried wherever a moment survives, and the relaxation keeps the starting symmetry unless such an order lowers it. All this is at 0 K, for perfectly ordered crystals, without zero-point energy, spin–orbit coupling, a Hubbard U or long-range dispersion forces. Here r²SCAN relaxes each crystal first and searches its magnetic orders. B3LYP then relaxes it again on a coarser k-mesh, and its energy is corrected to the usual mesh by the change that r²SCAN shows between the two. In HSE06, where we tested it, that leaves an error of about 2 meV per atom in an insulator, and up to 20 in a metal. Where both functionals give a crystal no moments and a gap of over 0.15 eV, and r²SCAN shows that the coarser mesh displaces its structure, that is corrected in the same way."}, "notes": ["B3LYP began from r²SCAN's result, and ran on a coarser k-mesh. Its energy is corrected to the usual mesh by the change that r²SCAN shows between the two, which in a metal leaves it uncertain by 5 to 20 meV per atom."], "structure": {"cell": {"a": 10.261, "c": 5.189}, "sites": [["Nb", "4b", 0, 0.5, 0.25], ["Nb", "16k", 0.0735, 0.2226, 0], ["Ge", "4a", 0, 0, 0.25], ["Ge", "8h", 0.1661, 0.6661, 0]], "relaxed_in": "B3LYP", "starting_structure": "a calculated one from the Materials Project", "before_relaxation": {"space_group": "I4/mcm", "cell": {"a": 10.213, "c": 5.162}, "sites": [["Nb", "4b", 0, 0.5, 0.25], ["Nb", "16k", 0.0757, 0.2223, 0], ["Ge", "4a", 0, 0, 0.25], ["Ge", "8h", 0.1652, 0.6652, 0]]}}, "values": {"volume_Å3_per_atom": 17.07, "density_g_per_cm3": 8.3, "formation_energy_eV_per_atom": -0.446, "band_gap_eV": 0.0, "magnetic_order": "none"}, "notes_on_the_results": {"notes": ["Relaxed Nb₅Ge₃: space group I4/mcm, 16 atoms in the primitive cell, 17.07 Å³ per atom, 8.30 g/cm³", "Neighbours: Nb1 has 10 Nb (2 at 2.59 and 8 at 3.22 Å) and 4 Ge at 2.74 Å. Nb2 has 6 Ge (1 at 2.71, 3 at 2.73 and 2 at 2.99 Å) and 9 Nb at 2.96 to 3.40 Å. Ge1 has 2 Ge at 2.59 Å and 8 Nb at 2.73 Å. Ge2 has 10 Nb at 2.71 to 2.99 Å.", "Formation energy: −0.446 eV per atom, from bcc Nb (space group Im-3m) and Ge (space group Fd-3m).", "Magnetism: no moments. No lower state with moments came from a search in r²SCAN, or from a start with high spins in B3LYP.", "r²SCAN had relaxed the crystal to 16.66 Å³ per atom.", "Band gap (B3LYP): none, so it is a metal."]}, "run_times": {"this_calculation": ["r²SCAN single point, 7 runs (16 atoms): from 5 s (45 k-points) to 44 s (160 k-points, spin-polarised, light settings) on 4 vCPUs (AMD EPYC), summing to 2.6 min.", "r²SCAN relaxation (16 atoms, 160 k-points, 5 steps): 7 s on 16 vCPUs (AMD EPYC).", "B3LYP single point, 3 runs (16 atoms, 45 k-points): from 2.1 min to 7.2 min (spin-polarised) on 16 vCPUs (Intel Xeon), summing to 16 min.", "B3LYP relaxation (16 atoms, 45 k-points, 6 steps): 9.0 min on 16 vCPUs (AMD EPYC).", "Together these used 6.9 vCPU-hours."]}}